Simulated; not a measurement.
{"formula": "Rb2TiW3O12", "space_group": "C2", "property": "spin–orbit splittings at the band edges", "method": {"name": "r²SCAN with spin–orbit coupling", "program": "dft", "known_error": "In our tests on 11 semiconductors with no atom heavier than tellurium, r²SCAN's split-off energies were typically 5% under the measured ones (in Carrier and Wei, arXiv:cond-mat/0403409), while its gaps are usually too narrow, and its spin splittings have had only one test against measurement (Sakano et al., arXiv:1205.3005)."}, "notes": ["The bands, and so the gap, were made self-consistent with spin–orbit coupling, with no atom moved.", "Coordinates of k are in the reciprocal axes of the conventional cell.", "The remaining notes are on the crystal's structure and ground state.", "In a wide-gap oxide of Ti, V, Nb, Ta, Mo or W, the gap in r²SCAN is typically 0 to 15% below the measured edge of absorption, by our tests."], "values": {"r²SCAN_gap_without_the_coupling_eV": 3.31, "r²SCAN_gap_with_the_coupling_eV": 3.22, "valence_top_at": "zone-boundary point k = (1, 0, −0.5)", "conduction_bottom_at": "near k = (0.25, 0, 0.08)", "valence_spin_splitting_meV": 0, "valence_spin_splitting_coefficient_α_eV_Å": "under 0.05", "conduction_spin_splitting_meV": 200}, "structure": {"cell": {"a": 12.264, "b": 7.412, "c": 7.173, "beta": 123.64}, "sites": [["Rb", "4c", 0.136, 0, 0.377], ["Ti", "2a", 0, 0.571, 0], ["W", "2b", 0, 0.5191, 0.5], ["W", "4c", 0.2494, 0.2737, 0.0203], ["O", "4c", 0.0594, 0.5628, 0.3144], ["O", "4c", 0.1267, 0.361, 0.6862], ["O", "4c", 0.1306, 0.732, 0.6847], ["O", "4c", 0.1266, 0.3779, 0.0569], ["O", "4c", 0.1283, 0.7478, 0.0595], ["O", "4c", 0.1822, 0.0505, 0.9402]], "relaxed_in": "r²SCAN", "starting_structure": "a calculated one from the Materials Project"}, "ground_state": {"method": "r²SCAN", "program": "dft", "energy_above_hull_meV_per_atom": 0, "magnetic_order": "none"}, "notes_on_the_results": {"notes": ["Without the coupling, neither edge is a threefold level that lies clear of the other bands, so no split-off energy is given.", "Spins at the valence edge: the band's two branches lie within 1 meV of each other. Near the zone-boundary point k = (1, 0, −0.5) they have no splitting that is linear in k, or one with a coefficient under 0.05 eV Å. The fit gives about 0.016, which is too small to be resolved here.", "Spins at the conduction edge: the band's two branches lie 196 meV apart, with their spins along [3 0 −2]. The edge is a valley away from the k-points at which time reversal makes them meet, so it has no linear coefficient. Of such points the band comes nearest to the edge at the zone-boundary point k = (1, 0, 0), 56 meV higher, near which its branches part by 2αk, with α of 0.39 eV Å roughly along [2 0 3] and 0.07 across it."]}, "run_times": {"this_property": ["r²SCAN+SOC single point with band energies (18 atoms, 36 k-points, with a search for the band edges over many further k-points): 83 s on 16 vCPUs (Intel Xeon)."]}}